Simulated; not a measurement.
{"formula": "V2FeB2", "space_group": "P4/mbm", "property": "electric field gradients and quadrupole couplings", "method": {"name": "r²SCAN", "program": "dft", "known_error": "In our tests on 74 crystals, none a known magnet or with a U, 83 quadrupole couplings lay typically 10% from the measured ones, but small ones can be far off, and in four salts with nearly degenerate d orbitals Fe's Mössbauer splittings were mostly 1.6 to 3 times too large."}, "notes": ["The gradients are for atoms at rest. Vzz is the tensor's principal value of largest size. A coupling is the size of eQVzz/h, for the isotope's tabulated quadrupole moment Q (Stone, IAEA, INDC(NDS)-0833, 2021).", "The gradients are those of the magnetic state, whose order, uneven filling of the orbitals or slight distortion can give a site a gradient or an asymmetry that the structure's symmetry forbids. Where it makes a site's atoms differ, the largest is given. An NQR line leaves out the hyperfine field of that order, which would split it.", "The remaining notes are on the crystal's structure and ground state.", "r²SCAN puts the magnetic metals Cr, Fe and Co too low in energy beside many of their compounds, so one that has been made can seem unstable, most of all where that element is among its competing phases.", "r²SCAN can give a metal moments that are too large, or that the real one lacks, and can choose the wrong order."], "caution": "Some of these results are doubtful; see the notes after them.", "values": {"sites": {"V": {"Vzz_1e21_V_per_m2": 0.87, "asymmetry": 0.62, "isotope": "51V", "quadrupole_coupling_size_MHz": 1.09, "highest_NQR_line_MHz": 0.225}, "Fe": {"Vzz_1e21_V_per_m2": 0.68, "asymmetry": 0.0}, "B": {"Vzz_1e21_V_per_m2": 0.05, "asymmetry": 0.99, "isotope": "11B", "quadrupole_coupling_size_MHz": 0.048, "highest_NQR_line_MHz": 0.028}}}, "structure": {"cell": {"a": 5.56, "c": 3.032}, "sites": [["V", "4g", 0.178, 0.678, 0], ["Fe", "2b", 0, 0, 0.5], ["B", "4h", 0.3879, 0.8879, 0.5]], "relaxed_in": "r²SCAN", "starting_structure": "a calculated one from the Alexandria database"}, "ground_state": {"method": "r²SCAN", "program": "dft", "energy_above_hull_meV_per_atom": 51, "magnetic_order": "antiferromagnetic"}, "notes_on_the_results": {"notes": ["By Löwdin's projections, B's p orbital along the axis of Vzz holds 0.98 electrons, and the two across it 0.93 each on average. These counts move charge from anions to cations, so they compare only between sites with like neighbours, and to about 0.03 electron. In our tests an imbalance of under 0.2 electron followed the gradient poorly.", "At V and Fe, a coarser mesh of k-points may change the gradient by up to a quarter, or by 0.04 × 10²¹ V/m² where it is small.", "Where the asymmetry is near 1, Vzz's sign and axis say little."]}, "run_times": {"this_property": ["r²SCAN single point with electric field gradients, 2 runs (10 atoms, spin-polarised): 43 s (1,920 k-points) and 1.7 min (4,320 k-points) on 16 vCPUs (Intel Xeon).", "r²SCAN single point (10 atoms, 980 k-points, spin-polarised): 40 s on 16 vCPUs (Intel Xeon).", "Together these used 49 vCPU-minutes."]}}